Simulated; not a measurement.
{"formula": "Ti9NbZn2", "space_group": "P4/mmm", "property": "orbital make-up of the electronic states", "method": {"name": "r²SCAN, with Löwdin's projections of the states", "program": "our DFT code", "known_error": "In our tests on 61 crystals, our DFT code and VASP agreed within 0.05 eV on a centre and 1 point on a share nine times in ten, but another choice of orbitals often changes a share by 10 to 60% of itself, and typically moves a centre by 0.1 eV, or by 0.3 for an early metal's d and 0.7 for a metal's p."}, "notes": ["Our DFT code projects the states on free atoms' orbitals, made orthogonal by Löwdin's method, and our own script averages over energy, so counts and shares are approximate.", "A shell's centre is the mean energy of the middle 80% of its filled states, over all its element's atoms, and its marks are the means around their 10% and 90% points. Its count includes its share of the bonds, so a formally empty shell has one too.", "In our tests against measurement (in arXiv:1505.05245 and arXiv:2007.11150), r²SCAN put the d states of Zn and Cd 1.6 to 3.2 eV too high.", "Energies are from the Fermi level, and states are counted down to −17 eV. A shell may have gaps between its marks, so its centre is a mean and needn't be a level. Weight in a distant band can pull a mark far out, and the centre too.", "Densities of states are of both spins, and are converged to about 5%, except beside narrow peaks and in dips. Those at the Fermi level are averaged over about 0.1 eV, so beside a steep edge they take in its tail.", "The rest of the states lies in shells that aren't named, such as most elements' outer s, or in no orbital, as between the atoms. Most metals' empty p shells aren't projected on, so their neighbours' counts and shares take in part of that weight.", "The remaining notes are on the crystal's structure and ground state.", "r²SCAN can give a metal moments that are too large, or that the real one lacks, and can choose the wrong order."], "structure": {"cell": {"a": 4.039, "c": 12.275}, "sites": [["Ti", "1a", 0, 0, 0], ["Ti", "2e", 0, 0.5, 0.5], ["Ti", "2g", 0, 0, 0.3401], ["Ti", "4i", 0, 0.5, 0.1713], ["Nb", "1c", 0.5, 0.5, 0], ["Zn", "2h", 0.5, 0.5, 0.3378]], "relaxed_in": "r²SCAN", "starting_structure": "a calculated one from the Alexandria database"}, "values": {"filled_shells": {"Ti 3d": {"electrons_per_atom": 3.0, "centre_eV": -1.27, "lower_mark_eV": -3.0, "upper_mark_eV": -0.3}, "Nb 4d": {"electrons_per_atom": 4.5, "centre_eV": -1.81, "lower_mark_eV": -3.0, "upper_mark_eV": -0.7}, "Zn 3d": {"electrons_per_atom": 9.9, "centre_eV": -7.02, "lower_mark_eV": -7.1, "upper_mark_eV": -6.9}}, "states_at_the_fermi_level_per_eV_per_atom": 1.1, "mean_states_per_eV_per_atom_in_ranges_from_the_fermi_level": {"−1.5 to 0 eV": 1.22, "−0.3 to 0 eV": 1.09, "0 to 0.3 eV": 1.17, "0 to 1.5 eV": 1.21}, "shares_at_the_fermi_level_percent": {"Ti 3d": 82, "Nb 4d": 5, "the rest": 13}, "states_at_the_fermi_level_per_eV_per_atom_of_its_element": {"Ti 3d": 1.2, "Nb 4d": 0.62, "Zn 3d": 0.022}}, "ground_state": {"method": "r²SCAN", "program": "our DFT code", "energy_above_hull_meV_per_atom": 54, "magnetic_order": "antiferromagnetic"}, "notes_on_the_results": {"notes": ["Within 1.5 eV of the Fermi level the density of states, per eV and atom and averaged over about 0.1 eV, is highest (1.66) at −1.00 eV. Within 1.5 eV of the Fermi level it is lowest (0.84) at +1.15 eV."]}, "run_times": {"this_property": ["Our DFT code, r²SCAN single point with density of states (24 atoms, 7×7×7 k-mesh, 12×12×12 k-mesh for the density of states, spin-polarised): 5.3 min on 16 vCPUs (AMD EPYC)."]}}